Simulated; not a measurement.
{"formula": "SrAg2AuIn", "space_group": "Imm2", "property": "Mössbauer parameters", "of": {"nucleus": "197Au"}, "method": {"name": "r²SCAN", "program": "dft", "known_error": "Those of linear gold(I) were 11 to 38% too small, and those of square-planar gold(III) up to 1.9 mm/s off, most of all where the measured one is near zero."}, "notes": ["Spin–orbit coupling is left out, which can move the gradients at and beside Au and In. In our tests it moved some heavy elements' by next to nothing, and Bi's in Bi₂Se₃ by over half.", "The line was fitted to shifts from −1.47 to +2.45 mm/s, so one outside that range may be further off."], "structure": {"cell": {"a": 4.251, "b": 4.406, "c": 12.758}, "sites": [["Sr", "2a", 0, 0, 0], ["Ag", "2a", 0, 0, 0.3845], ["Ag", "2b", 0, 0.5, 0.7406], ["Au", "2a", 0, 0, 0.598], ["In", "2b", 0, 0.5, 0.245]], "relaxed_in": "r²SCAN", "starting_structure": "a calculated one from the Alexandria database"}, "values": {"sites": {"Au": {"isomer_shift_mm_per_s": null, "quadrupole_splitting_mm_per_s": -2.14, "Vzz_1e21_V_per_m2": -19.5, "asymmetry": 0.45, "Vzz_axis": "along c (towards a neighbouring Ag)"}}}, "ground_state": {"method": "r²SCAN", "program": "dft", "energy_above_hull_meV_per_atom": 48, "magnetic_order": "none"}, "notes_on_the_results": {"notes": ["The parameters are for atoms at rest. Velocities are for the γ ray of 77.3 keV. The splitting has the sign of eQVzz, for the ground level's tabulated quadrupole moment Q of +547 mb (Stone, IAEA, INDC(NDS)-0833, 2021).", "At Au the isomer shift comes out as +4.94 mm/s.", "By Löwdin's projections in the DFT code, Au's d orbitals hold 9.70 electrons, and dxy + dx²−y² − (dxz + dyz)/2 − dz² is +0.01, with z along the axis of Vzz. These counts move charge from anions to cations, so they compare only between sites with like neighbours, and to about 0.03 electron. A positive imbalance makes Vzz more positive, but uneven p orbitals, which aren't counted, often outweigh it.", "The isomer shift is against a source in Pt, from the density at the nucleus by a straight line that is fitted to the measured shifts of 12 sites. It misses those by nearly a fifth of their range, so the shift isn't given as a value."]}, "run_times": {"this_property": ["r²SCAN single point with electric field gradients (5 atoms, 3,840 k-points): 98 s on 4 vCPUs (Intel Xeon).", "r²SCAN single point with electric field gradients on a coarser k-mesh as a check (5 atoms, 1,536 k-points): 54 s on 4 vCPUs (Intel Xeon).", "r²SCAN single point (5 atoms, 768 k-points): 34 s on 4 vCPUs (AMD EPYC).", "Together these used 12 vCPU-minutes."]}}